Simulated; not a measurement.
{"formula": "BaMnO3", "space_group": "P-6m2", "property": "altermagnetism and spin splitting", "method": {"name": "r²SCAN+U (U = 1.7 eV on Mn)", "program": "dft", "known_error": "Its classing of a given order agreed with a second analysis for all 137 antiferromagnets in our tests, and r²SCAN overstated the largest splitting by 40% in the one metal that we set against photoemission (Yang et al., arXiv:2405.12575)."}, "notes": ["The remaining notes are on the crystal's structure and ground state.", "In our tests on oxides, the gap in r²SCAN with a U missed measured ones by 0.5 eV on average, and was about as often too wide as too narrow.", "r²SCAN+U can choose the wrong magnetic order, or give one to a crystal that really has none."], "structure": {"cell": {"a": 5.67, "c": 14.022}, "sites": [["Ba", "1a", 0, 0, 0], ["Ba", "1d", "1/3", "2/3", 0.5], ["Ba", "2g", 0, 0, 0.3341], ["Ba", "2i", "2/3", "1/3", 0.1648], ["Mn", "2h", "1/3", "2/3", 0.0873], ["Mn", "2h", "1/3", "2/3", 0.2642], ["Mn", "2i", "2/3", "1/3", 0.4095], ["O", "3j", 0.4823, 0.5177, 0], ["O", "3k", 0.8111, 0.1889, 0.5], ["O", "6n", 0.1862, 0.8138, 0.1738], ["O", "6n", 0.5004, 0.4996, 0.3355]], "relaxed_in": "r²SCAN+U (U = 1.7 eV on Mn)", "starting_structure": "a calculated one from the Materials Project"}, "values": {"is_altermagnet": true, "largest_spin_moment_within_a_sphere_μB": 2.57, "wave_type": "g", "mean_splitting_in_the_top_1_eV_of_filled_states_eV": 0.006, "mean_splitting_in_the_bottom_1_eV_of_empty_states_eV": 0.001, "largest_splitting_in_those_filled_states_eV": 0.061, "is_clearly_below_other_sorts_of_order": true, "best_other_order_less_best_altermagnet_meV_per_magnetic_atom": 2.2}, "measured": ["Measured on BaMnO3 (P63/mmc): ordered moment 1.31 μB (for Mn, 1.7 K, neutron powder diffraction).", "Measured on BaMnO3 (hexagonal, P63/mmc): ordered moment 3 μB (for Mn, 1.8 K)."], "ground_state": {"method": "r²SCAN+U", "program": "dft", "energy_above_hull_meV_per_atom": 0, "magnetic_order": "antiferromagnetic"}, "notes_on_the_results": {"notes": ["In the calculated order, spins are opposed in all of the Mn1–Mn1 pairs at 2.45 Å and in all of the Mn1–Mn2 pairs at 2.48 Å. An element's sites are numbered as they come in the structure. The real crystal's pattern can be another.", "It is an altermagnet, of g-wave type. No translation or inversion takes one spin's atoms to the other's, but a sixfold rotoinversion does. So the two spins' bands are split, with a sign that changes across four surfaces through Γ. Of the orders that were searched, the best that isn't an altermagnet lies 2.2 meV per Mn higher. That compares the best order of each sort on the structure and k-points of the search's rougher runs, and so leaves out what each gains by relaxing. An order that alternates from cell to cell is no altermagnet. For each of the 3 distinct ways to double the cell, the one that is most like this order was also run, with no atom moved from this order's own relaxed structure. The lowest of those, which alternates across the (100) planes, lies 10 meV per Mn higher. The energy that is given for the best other order counts the lowest of the doubled cells too.", "The splittings leave out spin–orbit coupling, and are between each band and the same band of the other spin at its k-point. A mean splitting is over a mesh of 251 k-points that is skewed to keep off the planes where symmetry allows no splitting. The largest splitting found in the top 1 eV of the filled states is 0.061 eV, between −0.87 and −0.81 eV from the valence top, at a point near k = (0.38, 0, 0.33). Bands are paired in order of energy, which understates a splitting where they cross. Here k is in the reciprocal axes of the conventional cell."]}, "run_times": {"this_property": ["r²SCAN+U single point with band energies (30 atoms, 147 k-points, bands at 125 k-points, spin-polarised): 2.2 min on 16 vCPUs (Intel Xeon).", "r²SCAN+U single point, 4 runs (spin-polarised): from 12 s (30 atoms, 72 k-points) to 81 s (60 atoms, 36 k-points) on 16 vCPUs, summing to 3.4 min.", "Together these used 89 vCPU-minutes."]}}